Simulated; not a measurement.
{"formula": "Sc3IrIn3Sn2", "space_group": "P-62m", "property": "electric field gradients and quadrupole couplings", "method": {"name": "r²SCAN", "program": "dft", "known_error": "These runs use's own PAW data, which differ from the ground state's."}, "notes": ["The gradients are for atoms at rest. Vzz is the tensor's principal value of largest size. A coupling is the size of eQVzz/h, for the isotope's tabulated quadrupole moment Q (Stone, IAEA, INDC(NDS)-0833, 2021).", "Spin–orbit coupling is left out, which can move the gradients at and beside Ir, In and Sn. In our tests it moved some heavy elements' by next to nothing, and Bi's in Bi₂Se₃ by over half."], "caution": "Some of these results are doubtful; see the notes after them.", "values": {"sites": {"Sc": {"Vzz_1e21_V_per_m2": -1.86, "asymmetry": 0.19, "isotope": "45Sc", "quadrupole_coupling_size_MHz": 9.88, "highest_NQR_line_MHz": 2.11}, "Ir": {"Vzz_1e21_V_per_m2": 4.52, "asymmetry": 0.0, "Vzz_axis": "along c", "isotope": "191Ir", "quadrupole_coupling_size_MHz": 89.3, "highest_NQR_line_MHz": 44.6}, "In": {"Vzz_1e21_V_per_m2": -14.9, "asymmetry": 0.2, "isotope": "115In", "quadrupole_coupling_size_MHz": 279, "highest_NQR_line_MHz": 46.3}, "Sn": {"Vzz_1e21_V_per_m2": -11.1, "asymmetry": 0.0}}}, "structure": {"cell": {"a": 7.368, "c": 4.233}, "sites": [["Sc", "3f", 0.3808, 0, 0], ["Ir", "1a", 0, 0, 0], ["In", "3g", 0.7596, 0, 0.5], ["Sn", "2d", "1/3", "2/3", 0.5]], "relaxed_in": "r²SCAN", "starting_structure": "a calculated one from the Alexandria database"}, "ground_state": {"method": "r²SCAN", "program": "dft", "energy_above_hull_meV_per_atom": 22, "magnetic_order": "none"}, "notes_on_the_results": {"notes": ["By Löwdin's projections in the DFT code, Ir's d orbitals hold 8.14 electrons, and dxy + dx²−y² − (dxz + dyz)/2 − dz² is +0.07, with z along the axis of Vzz. These counts move charge from anions to cations, so they compare only between sites with like neighbours, and to about 0.03 electron. A positive imbalance makes Vzz more positive, but uneven p orbitals, which aren't counted, often outweigh it.", "The gradient at Ir is less sure than the known error says.", "At Sc, In and Sn, a coarser mesh of k-points may change the gradient by up to a quarter, or by 0.04 × 10²¹ V/m² where it is small."]}, "run_times": {"this_property": ["r²SCAN single point with electric field gradients (9 atoms, 2,299 k-points): 71 s on 4 vCPUs (Intel Xeon).", "r²SCAN single point with electric field gradients on a coarser k-mesh as a check (9 atoms, 1,215 k-points): 56 s on 4 vCPUs (Intel Xeon).", "r²SCAN single point (9 atoms, 588 k-points): 33 s on 4 vCPUs (AMD EPYC).", "Together these used 11 vCPU-minutes."]}}